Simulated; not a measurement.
{"formula": "BiSc6O12", "space_group": "R-3", "property": "plasma frequency and Fermi velocity", "method": {"name": "r²SCAN", "program": "The DFT code and BoltzTraP2 26.3.1", "known_error": "In our tests on 28 metals, its plasma frequencies missed the measured ones by 13% in the median and were mostly too high, most of all in the magnets Fe and FeSn, at 1.7 and 2.6 times the measured."}, "notes": ["BoltzTraP2 interpolated the bands from 426 irreducible k-points. The sums over the Fermi surface are at 300 K, without spin–orbit coupling. The plasma frequency is Drude's, unscreened. All electrons are taken to have one mean free path λ, which isn't calculated. Correlations that make electrons heavier are left out.", "These are the figures of the magnetic order that is given, and can change much with that order.", "The remaining notes are on the crystal's structure and ground state.", "Without a U, r²SCAN can turn an insulating oxide or halide with moments into a metal.", "r²SCAN can give a metal moments that are too large, or that the real one lacks, and can choose the wrong order."], "caution": "The crystal's structure or ground state is in some doubt; see the notes after the results.", "structure": {"cell": {"a": 9.409, "c": 8.756}, "sites": [["Bi", "3a", 0, 0, 0], ["Sc", "18f", 0.0328, 0.2478, 0.642], ["O", "18f", 0.0246, 0.202, 0.8799], ["O", "18f", 0.0253, 0.2124, 0.3925]], "relaxed_in": "r²SCAN", "starting_structure": "a calculated one from the Alexandria database"}, "values": {"plasma_frequency_eV": 0.91, "rms_fermi_velocity_1e5_m_per_s": 1.0, "resistivity_times_mean_free_path_1e-16_ohm_m2": 66.2, "lowest_plasma_frequency_eV": 0.77, "highest_plasma_frequency_eV": 0.97, "resistivity_times_mean_free_path_along_best_axis_1e-16_ohm_m2": 58.2, "resistivity_times_mean_free_path_along_worst_axis_1e-16_ohm_m2": 91.3, "spin_polarisation_of_current_percent": -98}, "ground_state": {"method": "r²SCAN", "program": "dft", "energy_above_hull_meV_per_atom": 73, "magnetic_order": "ferromagnetic", "kind_of_order_is_decided_in_this_method": false}, "notes_on_the_results": {"notes": ["The plasma frequency is 0.97 eV in the ab plane and 0.77 along c, with a root mean square of 0.91.", "The resistivity times λ is 58.2 × 10⁻¹⁶ Ω m² in the ab plane and 91.3 along c, with a harmonic mean of 66.2.", "The mean plasma frequency is 0.10 eV for the majority spin and 0.90 eV for the minority spin, which add in squares. In these sums the two spins have 0.01 and 0.36 states per eV and atom, with root-mean-square velocities of 0.70 and 1.01 × 10⁵ m/s. With one relaxation time, the current's spin polarisation is 98%, in favour of the minority spin.", "The remaining notes are on the crystal's structure and ground state.", "The magnetic order is undecided, since the lowest states are too close to rank with confidence.", "The ground state's Fermi level lies about 0.2 eV below a gap of about 2.8 eV, with 1 hole between them for every 19 atoms."]}, "run_times": {"this_property": ["r²SCAN single point with band energies, 5 runs (19 atoms, 448 k-points, spin-polarised): from 23 s (bands at 59 k-points) to 57 s (bands at 426 k-points) on 16 vCPUs (AMD EPYC), summing to 3.5 min.", "BoltzTraP2, band interpolation and Boltzmann transport, 3 runs (19 atoms, 12 bands): from 4 s (59 irreducible k-points) to 5 s (426 irreducible k-points) on 4 vCPUs (Intel Xeon), summing to 13 s.", "Together these used 56 vCPU-minutes."]}}